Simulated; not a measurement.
{"formula": "Ir3Ge7", "space_group": "Im-3m", "property": "phonon spectrum", "method": {"name": "harmonic phonons by finite displacements in r²SCAN", "program": "The DFT code for the forces and phonopy 4.13 for the interpolation, with our own scripts for the force constants and sums", "known_error": "In our tests on crystals that r²SCAN makes metals without moments, the entropy at 298 K was typically 2% from the measured one and at worst 13% too low (13 crystals), the highest optical frequency at Γ, without any longitudinal shift, typically 4% and at worst 14% (14), and the zone's boundary wasn't tested."}, "notes": ["The force constants are from frozen waves at 3 distinct wavevectors, on a superlattice that is at least 15 Å across.", "The electrons are smeared by 0.15 eV, which weakens any anomaly that comes from the Fermi surface.", "The sums over the modes are given whether or not the crystal survives to each temperature, and leave out anharmonicity, thermal expansion and the electrons' part.", "The k-points can move a metal's low modes far: in our tests a denser mesh raised one by half in one metal, and made a large imaginary one real in another.", "An instability that the Fermi surface causes between the calculated wavevectors could be missed, as could a weak one to a uniform strain.", "The Debye temperature is that of a Debye spectrum with the same mean frequency, and can lie far from the usual one, which rests on the sound waves.", "The dispersion's lines are in the reciprocal axes of the conventional cell, and run from Γ up to the wave that doubles the primitive cell. A point with * is interpolated, which is least sure for the lowest branches, and can make a real mode imaginary.", "The values leave out spin–orbit coupling."], "caution": "Some of these results are doubtful; see the notes after them.", "values": {"has_imaginary_modes": false, "highest_frequency_cm-1": 283, "optical_frequencies_at_gamma_cm-1": [81, 105, 105, 105, 107, 107, 107, 115, 115, 115, 124, 124, 124, 142, 142, 142, 143, 143, 143, 148, 148, 148, 154, 154, 155, 155, 155, 164, 164, 166, 166, 166, 181, 181, 181, 195, 195, 195, 200, 203, 219, 219, 219, 222, 222, 222, 234, 234, 239, 239, 239, 248, 248, 248, 265, 265, 283], "frequencies_at_zone_boundary_cm-1": {"N": [67, 74, 74, 78, 95, 97, 105, 106, 109, 116, 116, 117, 118, 121, 124, 127, 128, 128, 132, 137, 139, 141, 142, 142, 145, 148, 152, 153, 159, 159, 162, 163, 170, 173, 176, 176, 179, 185, 196, 202, 203, 204, 210, 211, 219, 222, 222, 222, 228, 231, 238, 242, 242, 248, 252, 254, 261, 263, 264, 268], "H": [89, 89, 89, 94, 94, 94, 97, 97, 97, 104, 104, 104, 125, 125, 125, 131, 131, 131, 132, 132, 132, 140, 140, 140, 147, 147, 147, 153, 153, 153, 153, 168, 168, 168, 182, 194, 195, 195, 195, 204, 204, 204, 215, 215, 215, 219, 219, 228, 228, 228, 239, 240, 240, 240, 262, 262, 262, 262, 262, 264]}, "dispersion_cm-1": {"(ζ, 0, 0)": {"ζ = 0": [0, 0, 0, 81, 105, 105, 105, 107, 107, 107, 115, 115, 115, 124, 124, 124, 142, 142, 142, 143, 143, 143, 147, 147, 147, 154, 154, 155, 155, 155, 164, 164, 166, 166, 166, 181, 181, 181, 195, 195, 195, 200, 203, 219, 219, 219, 222, 222, 222, 234, 234, 239, 239, 239, 248, 248, 248, 265, 265, 283], "ζ = 1/2*": [56, 56, 87, 89, 101, 101, 102, 102, 102, 104, 107, 115, 115, 124, 126, 126, 135, 135, 136, 139, 140, 140, 141, 141, 145, 149, 149, 155, 158, 159, 160, 161, 170, 170, 184, 184, 184, 187, 189, 200, 200, 204, 206, 216, 220, 220, 220, 225, 225, 238, 239, 239, 239, 243, 249, 255, 255, 262, 265, 273], "ζ = 1": [89, 89, 89, 94, 94, 94, 97, 97, 97, 104, 104, 104, 125, 125, 125, 131, 131, 131, 132, 132, 132, 140, 140, 140, 147, 147, 147, 153, 153, 153, 153, 168, 168, 168, 182, 194, 195, 195, 195, 204, 204, 204, 215, 215, 215, 219, 219, 228, 228, 228, 239, 240, 240, 240, 262, 262, 262, 262, 262, 264]}, "(ζ, ζ, 0)": {"ζ = 0": [0, 0, 0, 81, 105, 105, 105, 107, 107, 107, 115, 115, 115, 124, 124, 124, 142, 142, 142, 143, 143, 143, 147, 147, 147, 154, 154, 155, 155, 155, 164, 164, 166, 166, 166, 181, 181, 181, 195, 195, 195, 200, 203, 219, 219, 219, 222, 222, 222, 234, 234, 239, 239, 239, 248, 248, 248, 265, 265, 283], "ζ = 1/4*": [39, 41, 67, 84, 97, 102, 103, 104, 107, 108, 113, 114, 115, 125, 128, 128, 137, 139, 141, 141, 141, 142, 144, 148, 148, 148, 150, 151, 155, 159, 162, 164, 165, 170, 180, 181, 182, 183, 191, 196, 199, 199, 203, 217, 219, 222, 222, 223, 227, 234, 238, 238, 239, 246, 248, 250, 253, 263, 265, 277], "ζ = 1/2": [67, 74, 74, 78, 95, 97, 105, 106, 109, 116, 116, 117, 118, 121, 124, 127, 128, 128, 132, 137, 139, 141, 142, 142, 145, 148, 152, 153, 159, 159, 162, 163, 170, 173, 176, 176, 179, 185, 196, 202, 203, 204, 210, 211, 219, 222, 222, 222, 228, 231, 238, 242, 242, 248, 252, 254, 261, 263, 264, 268]}, "(ζ, ζ, ζ)": {"ζ = 0": [0, 0, 0, 81, 105, 105, 105, 107, 107, 107, 115, 115, 115, 124, 124, 124, 142, 142, 142, 143, 143, 143, 147, 147, 147, 154, 154, 155, 155, 155, 164, 164, 166, 166, 166, 181, 181, 181, 195, 195, 195, 200, 203, 219, 219, 219, 222, 222, 222, 234, 234, 239, 239, 239, 248, 248, 248, 265, 265, 283], "ζ = 1/2*": [74, 74, 82, 82, 82, 89, 89, 89, 112, 127, 127, 127, 127, 127, 127, 131, 131, 131, 132, 132, 132, 139, 140, 140, 140, 157, 157, 157, 158, 158, 166, 166, 166, 168, 168, 177, 177, 177, 198, 198, 198, 207, 221, 221, 221, 224, 224, 224, 226, 226, 226, 243, 243, 255, 255, 255, 262, 262, 262, 264], "ζ = 1": [89, 89, 89, 94, 94, 94, 97, 97, 97, 104, 104, 104, 125, 125, 125, 131, 131, 131, 132, 132, 132, 140, 140, 140, 147, 147, 147, 153, 153, 153, 153, 168, 168, 168, 182, 194, 195, 195, 195, 204, 204, 204, 215, 215, 215, 219, 219, 228, 228, 228, 239, 240, 240, 240, 262, 262, 262, 262, 262, 264]}}, "density_of_states": {"bin_width_cm-1": 20, "percent_of_modes": [0, 0, 1, 2, 7, 10, 14, 14, 9, 8, 9, 10, 8, 6, 0]}, "mean_frequency_cm-1": 169, "mean_frequency_by_element_cm-1": {"Ir": 143, "Ge": 180}, "debye_temperature_of_the_mean_frequency_K": 324, "widest_gap_cm-1": 0, "zero_point_energy_meV_per_atom": 31.4, "vibrational_free_energy_meV_per_atom": {"50 K": 31, "100 K": 28, "200 K": 10, "298 K": -18, "600 K": -149, "1000 K": -382}, "vibrational_entropy_J_per_K_mol_atoms": {"50 K": 2.4, "100 K": 10.0, "200 K": 23.3, "298 K": 32.4, "600 K": 49.3, "1000 K": 61.9}, "isochoric_heat_capacity_J_per_K_mol_atoms": {"50 K": 6.2, "100 K": 15.6, "200 K": 21.9, "298 K": 23.5, "600 K": 24.6, "1000 K": 24.8}, "isochoric_specific_heat_at_298_K_J_per_g_K": 0.216, "mean_on_site_force_constant_N_per_m": {"Ir": 259, "Ge": 151}, "rms_displacement_along_one_axis_at_298_K_Å": {"Ir": 0.054, "Ge": 0.07}, "rms_displacement_along_one_axis_at_0_K_Å": {"Ir": 0.026, "Ge": 0.038}}, "structure": {"cell": {"a": 8.704}, "sites": [["Ir", "12e", 0.3398, 0, 0], ["Ge", "12d", 0.25, 0, 0.5], ["Ge", "16f", 0.1673, 0.1673, 0.1673]], "relaxed_in": "r²SCAN", "starting_structure": "a calculated one from the Materials Project"}, "ground_state": {"method": "r²SCAN", "program": "dft", "energy_above_hull_meV_per_atom": 10, "magnetic_order": "none"}, "notes_on_the_results": {"notes": ["The zone's boundary is listed only where a wave doubles the cell. The softest mode there has 58% of its kinetic energy on Ir and 42% on Ge, and moves the atoms mostly across the wavevector. Ge moves furthest.", "The spectrum has no gap wider than 6 cm⁻¹.", "It's calculated as a metal, without LO–TO splitting, so if the real crystal has a gap, the top of each band of modes may be too low.", "The remaining notes are on the crystal's structure and ground state.", "Spin–orbit coupling takes the ground state's density of states at the Fermi level from 0.07 to 0.13 per eV per atom."]}, "run_times": {"this_property": ["r²SCAN single point (20 atoms, 256 k-points): 26 s on 4 vCPUs (AMD EPYC).", "r²SCAN single point, 17 runs: from 63 s (20 atoms, 256 k-points) to 3.8 min (40 atoms, 128 k-points) on 16 vCPUs (AMD EPYC), summing to 50 min.", "phonopy, phonon spectrum and thermal properties from given force constants (20 atoms): 2 s on 4 vCPUs (AMD EPYC).", "phonopy, phonon density of states from given force constants (20 atoms): 2 s on 4 vCPUs (AMD EPYC).", "phonopy, phonon dispersion from given force constants (20 atoms): 2 s on 4 vCPUs (AMD EPYC).", "Together these used 13 vCPU-hours."]}}